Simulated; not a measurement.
{"formula": "K2AgSb", "space_group": "Cmcm", "property": "Bader charges", "method": {"name": "r²SCAN+rVV10, with Bader's analysis of the density", "program": "our DFT code", "known_error": "In our tests on over 100 crystals, our DFT code's and VASP's mean charges of an element differed by 0.01 e in the median, and by about 0.3 e at most, in perchlorates, where our DFT code's match a calculation with all the electrons."}, "notes": ["A Bader charge is not an oxidation state: in a salt it's usually smaller, and in an alloy it also counts how the atoms share the space.", "Our own script averages the atoms' charges, and gives any maximum of the density on a bond between two like atoms of a non-metal or metalloid to those atoms.", "The values leave out spin–orbit coupling.", "The remaining notes are on the crystal's structure and ground state.", "The gap in r²SCAN+rVV10 is typically 20 to 30% too narrow, by our tests."], "values": {"mean_charges_e": {"K": 0.74, "Ag": -0.35, "Sb": -1.14}, "mean_basin_volumes_Å3": {"K": 24.1, "Ag": 34.1, "Sb": 51.0}}, "structure": {"cell": {"a": 10.384, "b": 8.28, "c": 6.201}, "sites": [["K", "8g", 0.1718, 0.3523, 0.25], ["Ag", "4a", 0, 0, 0], ["Sb", "4c", 0, 0.7338, 0.25]], "relaxed_in": "r²SCAN+rVV10", "starting_structure": "a calculated one from the Open Quantum Materials Database"}, "ground_state": {"method": "r²SCAN+rVV10", "program": "our DFT code", "energy_above_hull_meV_per_atom": 0, "magnetic_order": "none"}, "run_times": {"this_property": ["Our DFT code, r²SCAN+rVV10 single point with Bader charges (8 atoms, 144 k-points): 21 s on 4 vCPUs (Intel Xeon)."]}}